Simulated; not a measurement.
{"formula": "Sr3CuRhO6", "space_group": "C2/c", "property": "relaxed structure and formation energy", "method": {"name": "r²SCAN", "program": "dft", "known_error": "On oxides and halides in our tests, it missed measured formation enthalpies by 0.07 eV per atom and volumes by 1% on average. Its competing phases and elements may have used any of our builds. Put on one zero, their energies agreed within 0.13 meV per atom in nine of ten, but about one magnetic run in fifty ended in another state."}, "notes": ["A learned potential took the relaxation's first steps, and DFT finished it. No distortion of lower symmetry was looked for, except any that an order of spins or orbitals brings, so the crystal may be unstable against one.", "The hull is built from a list of measured and predicted phases of these elements, in the same method. Most of those were relaxed by a learned potential and then loosely by DFT, which in a few left the potential's cell as it was.", "In our tests the cohesive energies of 22 transition metals missed by 0.4 eV per atom on average, and a compound carries its elements' errors in proportion.", "A label such as Sr1 counts that element's sites, in the structure's order.", "The formation energy is relative to fcc Sr (ferromagnetic in r²SCAN, unlike the real metal; the moments lower that metal by about 8 meV per Sr atom), fcc Cu, fcc Rh and O₂ molecules.", "Our list of phases has no other structure of this formula, so none was compared.", "r²SCAN binds monovalent Cu in oxides too weakly against divalent Cu and the metal, by about 0.1 eV for each Cu atom in our test against measurement. So it makes Cu₂O unstable against CuO and Cu, though the real one is stable.", "The calculation leaves out spin–orbit coupling, which is strong on Rh, and can change or remove the moments, and with them the order and any gap.", "r²SCAN can choose the wrong magnetic order, or give one to a crystal that really has none."], "caution": "Some of these results are doubtful; see the notes after them.", "values": {"formation_energy_eV_per_atom": -2.131, "energy_above_hull_meV_per_atom": 0, "cohesive_energy_eV_per_atom": 5.02, "band_gap_eV": 0.2, "gap_is_direct": false, "least_direct_gap_eV": 0.28, "density_g_per_cm3": 5.82, "volume_Å3_per_atom": 13.62, "magnetic_order": "ferrimagnetic", "kind_of_order_is_decided_in_this_method": true, "net_moment_μB_per_formula_unit": 0.0, "dimensions_of_bonding": 3, "is_polar": false, "nearest_neighbours_Å": {"Cu–O": 1.97, "Rh–O": 1.99, "Sr–O": 2.48}, "neighbours": {"Sr1": "8 O at 2.49 to 2.77 Å", "Sr2": "8 O at 2.48 to 2.80 Å", "Cu": "6 O (2 at 1.97, 2 at 1.99 and 2 at 2.87 Å) and 2 Rh at 2.86 Å [CuO₄ square, angles 83 to 96°]", "Rh": "6 O (2 at 1.99, 2 at 2.00 and 2 at 2.05 Å) [RhO₆ octahedron, angles 81 to 99°]", "O1 and O3": "1 Cu at 1.97 to 1.99 Å, 1 Rh at 2.00 to 2.05 Å (Cu–O–Rh 91 to 92°) and 4 Sr at 2.49 to 2.80 Å", "O2": "1 Rh at 1.99 Å, 4 Sr at 2.48 to 2.61 Å and 1 Cu at 2.87 Å"}, "shortest_distances_of_other_pairs_Å": {"Sr–Rh": 3.11, "Sr–Cu": 3.2, "Sr–Sr": 3.5}, "lowest_mixture_of_other_formulas": [{"formula": "Sr4CuRh2O9", "space_group": "C2", "share_of_atoms": 0.727, "formation_energy_eV_per_atom": -2.055, "structure_is_by_analogy": true}, {"formula": "Sr2CuO3", "space_group": "Immm", "share_of_atoms": 0.273, "formation_energy_eV_per_atom": -2.317, "structure_is_from": "the Materials Project"}], "energy_above_that_mixture_meV_per_atom": -5}, "structure": {"cell": {"a": 9.214, "b": 9.7, "c": 6.709, "beta": 91.97}, "sites": [["Sr", "4e", 0, 0.1044, 0.25], ["Sr", "8f", 0.1869, 0.4249, 0.3759], ["Cu", "4e", 0, 0.6907, 0.25], ["Rh", "4c", 0.25, 0.25, 0], ["O", "8f", 0.0574, 0.3403, 0.0355], ["O", "8f", 0.1447, 0.0766, 0.9295], ["O", "8f", 0.211, 0.3167, 0.7139]], "relaxed_in": "r²SCAN", "before_relaxation": {"source": "a calculated one from the Materials Project", "space_group": "C2/c", "cell": {"a": 9.412, "b": 9.802, "c": 6.732, "beta": 91.73}, "sites": [["Sr", "4e", 0, 0.1017, 0.25], ["Sr", "8f", 0.1856, 0.4253, 0.3749], ["Cu", "4e", 0, 0.6922, 0.25], ["Rh", "4c", 0.25, 0.25, 0], ["O", "8f", 0.055, 0.3383, 0.035], ["O", "8f", 0.1469, 0.0727, 0.9309], ["O", "8f", 0.2077, 0.3158, 0.7144]]}}, "notes_on_the_results": {"notes": ["Through its 8 O, each Sr shares faces with 4 Sr and 2 Rh, edges with 4 Sr and 3 Cu, and corners with 4 Sr, 2 Cu and 2 Rh. Through its 6 O, Cu shares faces with 2 Rh, edges with 9 Sr, and corners with 6 Sr. Through its 6 O, Rh shares faces with 6 Sr and 2 Cu, and corners with 6 Sr.", "The relaxed crystal is itself among the listed phases, one from the Materials Project, and the Materials Project or the COD lists a sample in its space group.", "The band gap is indirect, from the zone-boundary point k = (0, 1, 0) to a point near k = (0.12, 0, 0.14). Both edges of the gap belong to the spin of the positive moments. The least direct gap within one spin lies at the zone-boundary point k = (0, 1, 0). Here k is in the reciprocal axes of the conventional cell.", "Without a U, the gap in r²SCAN of a compound with moments on an open d shell can be several times too narrow."]}, "run_times": {"relaxation_and_ground_state": ["The learned potential PET-MAD, first guess at the structure, which DFT may not use (22 atoms): 11 s on 4 vCPUs (AMD EPYC).", "r²SCAN single point (22 atoms, 32 k-points, spin-polarised): 25 s on 4 vCPUs (AMD EPYC).", "r²SCAN single point, 17 runs: from 7 s (22 atoms, 96 k-points, light settings) to 2.4 min (44 atoms, 180 k-points, spin-polarised) on 16 vCPUs, summing to 9.8 min.", "r²SCAN relaxation (22 atoms, 128 k-points, spin-polarised, 10 steps): 4.8 min on 16 vCPUs (AMD EPYC).", "r²SCAN relaxation, 2 runs (spin-polarised, 5 steps): 24 s (22 atoms, 75 k-points) and 50 s (44 atoms, 36 k-points) on 16 vCPUs.", "r²SCAN single point with band energies, 2 runs (22 atoms, 360 k-points, spin-polarised): 43 s (bands at 20 k-points) and 61 s (bands at 115 k-points) on 16 vCPUs (AMD EPYC).", "Together these used 4.7 vCPU-hours."]}}